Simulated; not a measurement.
{"formula": "Cu2MgSnSe4", "space_group": "P-42m", "property": "Seebeck coefficient against doping and temperature", "of": {"carriers": "electrons"}, "method": {"name": "Boltzmann equation at a constant relaxation time, on r²SCAN's bands with spin–orbit coupling", "program": "The DFT code and BoltzTraP2 26.3.1", "known_error": "In our tests on six undoped semimetals at 300 K, it had the wrong sign in four, and missed the measured coefficients by 9 to 177 μV/K. In later tests with the DFT code on ScAs and WSi₂, whose bands overlap by over 1 eV, it had the right signs, and missed their small coefficients by up to 7 μV/K. Our only test on a doped crystal whose bands overlap by over 0.1 eV in r²SCAN was Cu₃SbSe₄, which is really a semiconductor, and there it missed measured coefficients by up to 340 μV/K."}, "notes": ["BoltzTraP2 interpolated the bands from 314 k-points that symmetry leaves distinct, and misses further points near the edges by about 1 meV.", "Each mass is that of one parabolic band with as many electrons and the same conductivity or Seebeck coefficient. Those are of the electrons alone, and count the undoped crystal's own among them.", "The values without an axis are for grains of all orientations side by side.", "While one sign of carrier conducts, the coefficient depends on how the relaxation time changes with energy, and not on its length. The second set of values has scattering in proportion to the density of states, which in doped crystals missed measurements by more, nearly always falling short, and sometimes had the wrong sign. Among undoped semimetals it had the measured sign in CoSi, NbP, NbAs, TaAs and ScAs, but on r²SCAN's bands not in Fe₂VAl.", "Doping only moves the Fermi level in the static crystal's bands, which is crude at 10²¹ per cm³. Phonon drag and polarons are left out, and whether the crystal can be so doped or so heated isn't calculated.", "The remaining notes are on the crystal's structure and ground state.", "r²SCAN puts Cu's and Ag's filled d levels too high, so such a compound's gap is typically 0.6 to 1.1 eV too narrow, and can close."], "caution": "Some of these results are doubtful; see the notes after them.", "values": {"net_doping_per_cm3": [1e+18, 1e+19, 1e+20, 1e+21], "seebeck_coefficient_microvolt_per_K": {"300 K": [6, -2, -41, null], "600 K": [-3, -10, -59, null], "900 K": [-11, -16, -54, null]}, "seebeck_coefficient_with_scattering_by_density_of_states_microvolt_per_K": {"300 K": [-97, -90, -14, null], "600 K": [-73, -70, -34, null], "900 K": [-62, -60, -42, null]}, "seebeck_coefficient_by_axis_microvolt_per_K": {"a": {"300 K": [6, -2, -39, null], "600 K": [0, -7, -56, null], "900 K": [-4, -9, -49, null]}, "c": {"300 K": [5, -4, -44, null], "600 K": [-11, -18, -65, null], "900 K": [-28, -32, -65, null]}}, "conductivity_over_relaxation_time_1e18_per_ohm_m_s": {"300 K": [5.1, 5.1, 9.4, null], "600 K": [7.9, 7.9, 10, null], "900 K": [12, 12, 14, null]}, "conductivity_over_relaxation_time_by_axis_1e18_per_ohm_m_s": {"a": {"300 K": [5.4, 5.4, 9.8, null], "600 K": [8.3, 8.4, 11, null], "900 K": [12, 12, 14, null]}, "c": {"300 K": [4.4, 4.4, 8.5, null], "600 K": [7.0, 7.1, 9.7, null], "900 K": [11, 11, 13, null]}}, "undoped_seebeck_coefficient_microvolt_per_K": {"300 K": 7, "600 K": -2, "900 K": -11}, "undoped_seebeck_coefficient_with_scattering_by_density_of_states_microvolt_per_K": {"300 K": -97, "600 K": -73, "900 K": -62}, "undoped_seebeck_coefficient_by_axis_microvolt_per_K": {"a": {"300 K": 7, "600 K": 1, "900 K": -4}, "c": {"300 K": 6, "600 K": -10, "900 K": -27}}, "undoped_conductivity_over_relaxation_time_1e18_per_ohm_m_s": {"300 K": 5.1, "600 K": 7.9, "900 K": 12}, "undoped_conductivity_over_relaxation_time_by_axis_1e18_per_ohm_m_s": {"a": {"300 K": 5.4, "600 K": 8.3, "900 K": 12}, "c": {"300 K": 4.4, "600 K": 7.0, "900 K": 11}}, "undoped_carriers_of_each_sign_per_cm3": {"300 K": 3.8e+19, "600 K": 6.3e+19, "900 K": 1e+20}, "fermi_level_above_the_conduction_band_bottom_eV": {"300 K": [0.17, 0.18, 0.3, null], "600 K": [0.22, 0.22, 0.3, null], "900 K": [0.26, 0.27, 0.33, null]}, "conductivity_mass_in_electron_masses": {"300 K": [0.27, 0.27, 0.3, null], "600 K": [0.29, 0.3, 0.32, null], "900 K": [0.33, 0.33, 0.34, null]}, "seebeck_mass_in_electron_masses": {"300 K": [0.24, 0.24, 0.3, null], "600 K": [0.28, 0.28, 0.32, null], "900 K": [0.32, 0.33, 0.35, null]}, "highest_power_factor_over_relaxation_time_1e10_W_per_m_K2_s": {"300 K": 1.6, "600 K": 6.0, "900 K": 13}, "doping_at_that_power_factor_per_cm3": {"300 K": 1e+20, "600 K": 3e+20, "900 K": 7e+20}, "seebeck_coefficient_at_that_power_factor_microvolt_per_K": {"300 K": -35, "600 K": -52, "900 K": -57}, "overlap_of_these_bands_eV": 0.18}, "structure": {"cell": {"a": 5.795, "c": 5.714}, "sites": [["Cu", "2e", 0.5, 0, 0], ["Mg", "1b", 0.5, 0.5, 0.5], ["Sn", "1c", 0, 0, 0.5], ["Se", "4n", 0.2518, 0.2518, 0.2259]], "relaxed_in": "r²SCAN", "starting_structure": "a calculated one from the Open Quantum Materials Database"}, "ground_state": {"method": "r²SCAN", "program": "dft", "energy_above_hull_meV_per_atom": 25, "magnetic_order": "none"}, "notes_on_the_results": {"notes": ["The undoped crystal's own electrons and holes change the coefficient by 10 μV/K or more up to 10¹⁹ per cm³ at 300 K, up to 10²⁰ at 600 K and up to 10²⁰ at 900 K, and the second set's often at heavier doping and lower temperature too. Those values, of which some even have their sign reversed, hang on the overlap, and on giving electrons and holes the same relaxation time. r²SCAN can close a real gap. HSE06 gives these bands a gap of 0.40 eV.", "The bands have an overlap of 0.18 eV, against an overlap of 0.17 eV without spin–orbit coupling. A narrow gap or an overlap can change much with the method, and these results with it.", "Within 0.3 eV of their bottom, the conduction bands have minima at A (one valley) and at Γ (one valley, 0.19 eV higher). Valleys with a barrier of under 15 meV between them count as one.", "If the real crystal has a gap, even HSE06 may leave it too narrow or closed, since the structure was relaxed without one, which can move the bonds that set it.", "The undoped values hang on the overlap, and the coefficient above all on the assumption that electrons and holes have the same relaxation time. At 300 K the two sets disagree even in its sign, so the bands alone don't settle it.", "A null Seebeck coefficient at one doping is where the Fermi level would lie over 0.5 eV beyond the overlap, which wasn't calculated.", "The highest power factor is sought among the dopings of 10¹⁷ to 10²¹ per cm³ that give the coefficient the carriers' own sign, and leave the Fermi level within 0.5 eV of the overlap. At 900 K it is still rising at one of those limits. At 300, 600 and 900 K its coefficient is under 100 μV/K in size, so the carriers' own conduction of heat would leave a poor thermoelectric."]}, "run_times": {"this_property": ["r²SCAN+SOC single point with band energies, 4 runs (8 atoms, 250 k-points): from 21 s (bands at 30 k-points) to 63 s (bands at 198 k-points) on 16 vCPUs (AMD EPYC), summing to 2.3 min.", "BoltzTraP2, band interpolation and Boltzmann transport (8 atoms, 14 bands, 314 irreducible k-points): 12 s on 4 vCPUs (Intel Xeon).", "BoltzTraP2, band interpolation and search for valleys (8 atoms, 14 bands, 314 irreducible k-points): 10 s on 4 vCPUs (Intel Xeon).", "Together these used 38 vCPU-minutes."]}}